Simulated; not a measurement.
{"formula": "NaH6TeO6F", "space_group": "R3", "property": "Bader charges", "method": {"name": "r²SCAN+rVV10, with Bader's analysis of the density", "program": "our DFT code", "known_error": "In our tests on over 100 crystals, our DFT code's and VASP's mean charges of an element differed by 0.01 e in the median, and by about 0.3 e at most, in perchlorates, where our DFT code's match a calculation with all the electrons."}, "notes": ["A Bader charge is not an oxidation state: in a salt it's usually smaller, and in an alloy it also counts how the atoms share the space.", "Our own script averages the atoms' charges, and gives any maximum of the density on a bond between two like atoms of a non-metal or metalloid to those atoms.", "The values leave out spin–orbit coupling.", "The remaining notes are on the crystal's structure and ground state.", "The gap in r²SCAN+rVV10 is typically 20 to 30% too narrow, by our tests."], "values": {"mean_charges_e": {"Na": 0.9, "H": 0.66, "Te": 3.49, "O": -1.26, "F": -0.8}, "mean_basin_volumes_Å3": {"Na": 8.3, "H": 1.4, "Te": 8.4, "O": 16.0, "F": 14.9}}, "structure": {"cell": {"a": 5.929, "c": 13.414}, "sites": [["Na", "3a", 0, 0, 0], ["H", "9b", 0.016, 0.5404, 0.8991], ["H", "9b", 0.1091, 0.4097, 0.463], ["Te", "3a", 0, 0, 0.3715], ["O", "9b", 0.0208, 0.7391, 0.2938], ["O", "9b", 0.0978, 0.3748, 0.1196], ["F", "3a", 0, 0, 0.8214]], "relaxed_in": "r²SCAN+rVV10", "starting_structure": "a calculated one from the Materials Project"}, "ground_state": {"method": "r²SCAN+rVV10", "program": "our DFT code", "energy_above_hull_meV_per_atom": 0, "magnetic_order": "none"}, "run_times": {"this_property": ["Our DFT code, r²SCAN+rVV10 single point with Bader charges (15 atoms, 7×7×7 k-mesh): 8 s on 16 vCPUs (AMD EPYC)."]}}